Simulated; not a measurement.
{"formula": "Pd2Al", "space_group": "Pnma", "property": "relaxed structure and ground state", "method": {"name": "r²SCANh", "program": "dft", "in_general": "The crystal is relaxed with density functional theory in a plane-wave PAW code, using r²SCANh, a hybrid of r²SCAN with a tenth of exact exchange, with spin. DFT starts from a learned potential's guess (PET-MAD or PET-OMat) where that lies near the starting structure, and from the starting structure too where the guess goes far. A few collinear magnetic orders are tried wherever a moment survives, and the relaxation keeps the starting symmetry unless such an order lowers it. All this is at 0 K, for perfectly ordered crystals, without zero-point energy, spin–orbit coupling, a Hubbard U or long-range dispersion forces. Here r²SCAN relaxes each crystal first and searches its magnetic orders. r²SCANh then relaxes it again on a coarser k-mesh, and its energy is corrected to the usual mesh by the change that r²SCAN shows between the two. That leaves an error of about 2 meV per atom in an insulator, and up to 20 in a metal. Where both functionals give a crystal no moments and a gap of over 0.15 eV, and r²SCAN shows that the coarser mesh displaces its structure, that is corrected in the same way."}, "notes": ["r²SCANh began from r²SCAN's result, and ran on a coarser k-mesh. Its energy is corrected to the usual mesh by the change that r²SCAN shows between the two, which in a metal leaves it uncertain by 5 to 20 meV per atom."], "values": {"volume_Å3_per_atom": 14.24, "density_g_per_cm3": 9.32, "formation_energy_eV_per_atom": -0.904, "band_gap_eV": 0.0, "magnetic_order": "none"}, "structure": {"cell": {"a": 5.411, "b": 4.056, "c": 7.787}, "sites": [["Pd", "4c", 0.0415, 0.25, 0.2111], ["Pd", "4c", 0.1649, 0.25, 0.5668], ["Al", "4c", 0.1952, 0.25, 0.8951]], "relaxed_in": "r²SCANh", "starting_structure": "a calculated one from the Materials Project", "before_relaxation": {"space_group": "Pnma", "cell": {"a": 5.42, "b": 4.072, "c": 7.813}, "sites": [["Pd", "4c", 0.0426, 0.25, 0.2118], ["Pd", "4c", 0.1658, 0.25, 0.5661], ["Al", "4c", 0.1946, 0.25, 0.8949]]}}, "notes_on_the_results": {"notes": ["Relaxed Pd₂Al: space group Pnma, 12 atoms in the primitive cell, 14.24 Å³ per atom, 9.32 g/cm³", "Neighbours: Pd1 has 5 Al (2 at 2.54, 1 at 2.60 and 2 at 2.86 Å) and 8 Pd at 2.77 to 2.97 Å. Pd2 has 5 Al (2 at 2.54, 2 at 2.56 and 1 at 2.88 Å) and 8 Pd at 2.81 to 2.97 Å. Al has 10 Pd at 2.54 to 2.88 Å. The shortest Al–Al distance is 3.35 Å.", "Formation energy: −0.904 eV per atom, from fcc Pd (space group Fm-3m, ferromagnetic in the lowest state that our search found in r²SCANh, unlike the real metal) and fcc Al (space group Fm-3m).", "Magnetism: no moments. No lower state with moments came from a search in r²SCAN, or from a start with high spins in r²SCANh.", "r²SCAN had relaxed the crystal to 14.34 Å³ per atom.", "Band gap (r²SCANh): none, so it is a metal."]}, "run_times": {"this_calculation": ["r²SCAN single point, 6 runs (12 atoms): from 5 s (90 k-points) to 27 s (504 k-points) on 4 vCPUs, summing to 80 s.", "r²SCAN single point (12 atoms, 540 k-points): 12 s on 16 vCPUs (Intel Xeon).", "r²SCAN relaxation (12 atoms, 240 k-points, 5 steps): 28 s on 4 vCPUs (Intel Xeon 6975P-C).", "r²SCANh single point, 3 runs (12 atoms, 90 k-points): from 44 s to 3.4 min (spin-polarised) on 16 vCPUs, summing to 7.0 min.", "r²SCANh relaxation (12 atoms, 90 k-points, 4 steps): 9.0 min on 16 vCPUs (Intel Xeon).", "Together these used 4.4 vCPU-hours."]}}